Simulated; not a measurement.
{"formula": "NaNbO3", "space_group": "Pbcm", "property": "the gap and the moments in a hybrid functional", "method": {"name": "a hybrid functional, starting from the crystal as relaxed in r²SCAN", "program": "dft", "settings": {"hybrid": "PBE0"}, "run_in": "PBE0", "as_run": ["The DFT code calculated the crystal as relaxed in r²SCAN, with no atom moved, in PBE0, which has 25% exact exchange at every range, with the rest of exchange and correlation from PBE."], "in_general": "Bands and any moments are made self-consistent in the hybrid from the ground state's magnetic order, with atoms held and without spin–orbit coupling. The less a crystal screens, the more exact exchange it needs. In our tests against 125 nonmagnetic solids' measured gaps, HSE06 was mostly nearer where PBE0 gave under 5 eV, which averaged 0.5 too wide. PBE0 was nearer above. Beyond 6.5 eV both fell short. The DFT code gives the levels and the moments, and our own scripts find the band edges among them."}, "notes": ["The DFT code calculated the crystal as relaxed in r²SCAN, with no atom moved, in PBE0, which has 25% exact exchange at every range, with the rest of exchange and correlation from PBE."], "values": {"band_gap_by_PBE0_in_eV": 4.62}, "structure": {"cell": {"a": 5.503, "b": 5.579, "c": 15.452}, "sites": [["Na", "4c", 0.2582, 0.25, 0], ["Na", "4d", 0.2598, 0.2034, 0.25], ["Nb", "8e", 0.2438, 0.724, 0.1252], ["O", "4c", 0.6827, 0.25, 0], ["O", "4d", 0.1812, 0.7752, 0.25], ["O", "8e", 0.0411, 0.0449, 0.1079], ["O", "8e", 0.4579, 0.0337, 0.6428]], "relaxed_in": "r²SCAN", "starting_structure": "a measured one from the Crystallography Open Database"}, "notes_on_the_results": {"notes": ["Band gap (PBE0): 4.62 eV, direct, at Γ. r²SCAN's own gap is 2.91 eV, and direct."]}, "run_times": {"this_calculation": ["PBE0 single point with band energies (40 atoms, 18 k-points, bands at 9 k-points): 4.9 min on 16 vCPUs (Intel Xeon)."]}}